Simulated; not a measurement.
{"step": "Rh(CH3CH(CH2)CH3)Cl2* + H* → RhCl2* + CH3CH(CH3)CH3*", "abbreviations": {"CH3CH(CH2)CH3": "isobutyl, C4H9"}, "face": "RhAl(110)", "about": "Part of a network of reactions for the thermal atomic layer deposition of RhAl on itself. The slab was cut from the crystal at rev-vdW-DF2's lattice (a = 2.990 Å), and is 6.4 Å thick, with its lowest 50% of atoms held and Al and Rh outermost. In rev-vdW-DF2 it had the lowest surface energy of 8 endings of 5 low-index faces that aren't polar, each in its smallest cell, at chemical potentials midway between those of the film's equilibria with its two neighbouring solids. In rev-vdW-DF2's tests of this slab with Cl, CO and an adatom, a finer k-mesh than the energies' moved an energy of adsorption by up to 0.04 eV (2.3%), a wider cell (where the site was the same) by 0.009 eV (0.5%), and more held layers by 0.06 eV (3.7%), where the percentages are of those energies' mean size.", "method": "Plane-wave PAW DFT in our DFT code. rev-vdW-DF2 made the structures and vibrations, from starts that learned potentials proposed, and r²SCAN+rVV10, optB88-vdW and RPBE are single points on those structures. optB88-vdW is close kin to rev-vdW-DF2, so their agreement shows little, and RPBE has no dispersion, so it binds large fragments too weakly. A star marks what is adsorbed. Each fragment is alone in its cell on a clean face, where a film that grows is crowded and rough. Energies are electronic, with no zero-point energy unless they say so. The slab is Al32Rh32, with its lowest 32 atoms held, in a cell of 1.01 nm² by 27.5 Å, with a dipole correction. Its k-mesh is 2×2 shifted for structures and 3×3 for energies, which are extrapolated from a Gaussian smearing of 0.2 eV. Each energy had a search for lower electronic states. rev-vdW-DF2's also tested for a magnet, and the other methods have spin only where it found one. Wavenumbers are with the slab held still, so by the reduced mass the stretch of a bond to one of its atoms is too low, by up to about half where that atom is much the lighter. Reactants and products are each at their lowest found, and apart, from runs that aren't among those timed here. Atoms count as bonded within 1.22 times the sum of their covalent radii plus 0.1 Å, and hollows of different stacking aren't told apart.", "search": "The learned potential PET-MAD began 18 scans and 40 guesses with the bonds half made, and refined the lowest, which it also tried at 24 other places. Another learned potential climbed from 32 copies of the lowest tops. DFT tried 4 of the lowest paths, and a lower one may exist. Moves between sites and conformers are taken to be faster than the step. One calculator jumped between all these structures, which is the likely cause of any warning on its trajectory's energy.", "known_errors": ["Against 15 barriers of small molecules on Ru, Rh, Ir and NiAl, derived from measurements (three are those of functionals that match molecular beams, one of them RPBE), the mean absolute error was 0.41 eV (46% of the mean size) in rev-vdW-DF2, 0.50 (55%) in r²SCAN+rVV10, 0.35 (39%) in optB88-vdW and 0.16 (18%) in RPBE. On average rev-vdW-DF2 put the 7 from the gas 0.56 eV (77%) too low, the 5 splittings on the surface 0.29 eV (31%) too low and the 3 recombinations 0.28 eV (22%) too high. In rev-vdW-DF2, 29 differences between them of over 0.2 eV (0.87 on average) were 58% off, and 86% had the right sign. So rev-vdW-DF2 missed our pass mark (0.2 eV and 25%, with differences under 50% off and 85% right in sign). RPBE met it. Trends between faces are barely tested. No measured case had a halogen, a precursor or a large ligand, or was on Mo or a silicide.", "In all 26 whole reactions that were checked against tabulated enthalpies (of metal halides, carbonyls and RuO₄), all four methods put the way from the gaseous precursor to the film too far uphill, by a mean 1.6 to 1.9 eV a molecule (47% to 57% of the mean size). Their spread doesn't show this error, and how it's shared among the steps is unknown.", "A random 162 steps were searched again on PET-MAD alone, about three times as hard and from another seed. In rev-vdW-DF2 its top was over 0.1 eV lower (about 14% of a typical barrier) in 24, and that much higher in 11. Only 10 of the lower ones were converged saddles that lead to the products, and those were at most 0.5 eV lower.", "As a test of the program alone, VASP made r²SCAN+rVV10 single points on the same structures for 1099 steps of smaller fragments without spin. Its barriers differed from our DFT code's by a mean 0.004 eV (0.6% of their mean size), and by at most 0.03."], "outcome": "The top is a saddle that was converged on DFT's forces, with a negative curvature along its mode. DFT relaxations from its two sides gave the structures before and after it. Those could stop at 0.05 eV/Å, so either may be a shelf and no true minimum.", "top_above_the_reactants_eV": {"rev-vdW-DF2": 0.77, "r²SCAN+rVV10": 0.77, "optB88-vdW": 0.75, "RPBE": 0.82, "range": "0.07 eV, 9% of their mean size (0.02 eV without RPBE)"}, "reaction_energy_eV": {"rev-vdW-DF2": -0.55, "r²SCAN+rVV10": -0.52, "optB88-vdW": -0.63, "RPBE": -0.74, "range": "0.22 eV, 36% of their mean size (0.11 eV without RPBE)", "signs": "agree"}, "rates": {"about": "By transition-state theory, at kT/h over the highest in free energy of the top and the two sides, with no tunnelling, diffusion or count of equivalent paths. Where two fragments meet, a constant is per site, and is to be multiplied by both coverages. The adsorbate's atoms vibrate harmonically on a rigid slab, with imaginary modes and those under 50 cm⁻¹ raised to that, which understates the entropy of what is loosely bound.", "°C": [200, 300, 400], "forward": {"rev-vdW-DF2_zero_point_change_to_the_top_eV": -0.01, "rev-vdW-DF2_prefactor_over_the_top_at_300_°C_per_s": "2.6e+13", "log10_rate_constant_per_s": {"rev-vdW-DF2": [5.3, 6.8, 7.8], "r²SCAN+rVV10": [5.3, 6.7, 7.8], "optB88-vdW": [5.5, 6.9, 7.9], "RPBE": [4.8, 6.4, 7.5], "range": [0.7, 0.5, 0.4], "range_without_RPBE": [0.2, 0.2, 0.1]}}, "backward": {"rev-vdW-DF2_zero_point_change_to_the_top_eV": -0.11, "rev-vdW-DF2_prefactor_over_the_top_at_300_°C_per_s": "2.8e+12", "log10_rate_constant_per_s": {"rev-vdW-DF2": [-0.4, 1.9, 3.5], "r²SCAN+rVV10": [-0.1, 2.1, 3.7], "optB88-vdW": [-1.2, 1.3, 3.0], "RPBE": [-2.9, -0.2, 1.7], "range": [2.8, 2.3, 2.0], "range_without_RPBE": [1.1, 0.8, 0.7]}}}, "in_rev-vdW-DF2": {"apart": {"Rh(CH3CH(CH2)CH3)Cl2*": "Rh to 2 Al and 2 Rh; Cl to 1 Rh (×2)", "H*": "H to 1 Al and 2 Rh", "RhCl2*": "Rh to 2 Al and 2 Rh; Cl to 1 Rh (×2)", "CH3CH(CH3)CH3*": "no bond to the slab"}, "along_the_path": {"before": {"eV_against_the_top_on_the_structures_mesh": -0.32, "parting_Rh1–C2_Å": 2.11, "forming_C2–H17_Å": 2.65, "bonded": "Rh to 2 Al and 2 Rh; Cl to 1 Al and 1 Rh (×2); H to 1 Rh"}, "top": {"eV_against_the_top_on_the_structures_mesh": 0.0, "parting_Rh1–C2_Å": 2.19, "forming_C2–H17_Å": 1.75, "bonded": "Rh to 2 Al and 2 Rh; Cl to 1 Al and 1 Rh; Cl to 1 Rh"}, "after": {"eV_against_the_top_on_the_structures_mesh": -1.0, "parting_Rh1–C2_Å": 3.45, "forming_C2–H17_Å": 1.11, "bonded": "Rh to 2 Al and 2 Rh; Cl to 1 Al and 1 Rh (×2)"}}, "at_the_top": {"bonds_to_the_slab_Å": {"Rh1–Al(s)": [2.44, 2.59], "Rh1–Rh(s)": [2.94, 3.1], "Cl15–Al(s)": [2.51], "Cl15–Rh(s)": [2.63], "Cl16–Rh(s)": [2.53]}, "own_bonds_Å": {"Rh1–C2": 2.19, "C2–C5": 1.53, "C5–C7": 1.53, "C5–C11": 1.53, "Rh1–Cl15": 2.48, "Rh1–Cl16": 2.42, "Rh1–H17": 1.56}, "bader_charge_e": -1.28, "bader_charges_e": {"Rh1": -0.25, "C2": -0.12, "C5": 0.08, "C7": 0.01, "C11": 0.01, "Cl15": -0.56, "Cl16": -0.47}, "work_function_eV": {"clean": 5.05, "with_it": 4.49}, "d_band_centre_of_the_bonded_atoms_when_clean_eV": -1.62, "largest_move_of_a_slab_atom_Å": 0.14, "wavenumbers_cm-1": "701i 36 38 50 58 66 90 103 130 141 174 183 195 202 243 249 262 356 361 390 463 544 752 784 897 941 944 993 1012 1115 1166 1174 1261 1288 1344 1360 1388 1416 1426 1435 1445 2085 2828 2850 2901 2945 2964 2974 3006 3008 3019", "structure_Å": "Rh1 0.00 0.00 1.91; C2 0.43 -0.99 3.83; H3 0.97 -0.14 4.26; H4 -0.60 -1.03 4.20; C5 1.15 -2.30 4.12; H6 1.14 -2.38 5.23; C7 2.62 -2.29 3.69; H8 3.12 -3.23 3.96; H9 3.17 -1.45 4.13; H10 2.69 -2.18 2.59; C11 0.41 -3.53 3.58; H12 0.90 -4.46 3.90; H13 0.41 -3.52 2.47; H14 -0.64 -3.55 3.90; Cl15 2.25 1.02 2.09; Cl16 -2.31 -0.67 2.18; H17 0.57 -1.44 2.14; Al(s) 0.98 1.38 -0.05; Al(s) -0.65 -1.21 -0.11; Rh(s) -1.56 1.34 -0.18; Rh(s) 1.94 -1.20 -0.19; Rh(s) 3.63 1.22 -0.15; Rh(s) -3.28 -1.07 -0.12"}}, "run_times": ["a search for a fragment's poses with the learned potential PET-MAD (80 atoms): 590 s on 16 vCPUs (Intel Xeon).", "a search for a step's saddles with the learned potential PET-MAD (81 atoms): 2,626 s on 16 vCPUs (Intel Xeon).", "rev-vdW-DF2 search for a saddle and its ends in our DFT code, with the learned potential PET-MAD choosing the steps, 2 runs (81 atoms): 387 to 660 s each on 16 vCPUs (AMD EPYC).", "rev-vdW-DF2 relaxation of a slab in our DFT code (64 atoms): 21 s on 16 vCPUs (AMD EPYC).", "rev-vdW-DF2 single point on a slab in our DFT code, with a search for lower electronic states, 3 runs (64 to 81 atoms): 18 to 607 s each on 16 vCPUs (AMD EPYC, Intel Xeon).", "r²SCAN+rVV10 single point on a slab in our DFT code, with a search for lower electronic states, 2 runs (64 to 81 atoms): 151 to 309 s each on 16 vCPUs (Intel Xeon).", "optB88-vdW single point on a slab in our DFT code, with a search for lower electronic states, 2 runs (64 to 81 atoms): 44 to 148 s each on 16 vCPUs (Intel Xeon).", "RPBE single point on a slab in our DFT code, with a search for lower electronic states, 2 runs (64 to 81 atoms): 25 to 29 s each on 16 vCPUs (AMD EPYC).", "searches for saddles and their ends with a learned potential, and not DFT (81 atoms): 21 s on one shared H100.", "rev-vdW-DF2 force constants of an adsorbate by finite differences in our DFT code, 3 runs (81 atoms): 370 to 966 s each on 16 vCPUs (AMD EPYC, Intel Xeon)."]}